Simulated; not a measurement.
{"formula": "La2NiIr", "space_group": "P2_1/m", "property": "Mössbauer parameters", "of": {"nucleus": "193Ir"}, "method": {"name": "r²SCAN", "program": "dft", "known_error": "These runs use's own PAW data, which differ from the ground state's."}, "notes": ["Spin–orbit coupling is left out, which can move the gradients at and beside Ir. In our tests it moved some heavy elements' by next to nothing, and Bi's in Bi₂Se₃ by over half."], "structure": {"cell": {"a": 5.998, "b": 4.177, "c": 7.938, "beta": 109.44}, "sites": [["La", "2e", 0.225, 0.25, 0.4333], ["La", "2e", 0.2271, 0.25, 0.9309], ["Ni", "2e", 0.651, 0.25, 0.7897], ["Ir", "2e", 0.6598, 0.25, 0.2872]], "relaxed_in": "r²SCAN", "starting_structure": "a calculated one from the Open Quantum Materials Database"}, "values": {"sites": {"Ir": {"isomer_shift_mm_per_s": 2.58, "quadrupole_splitting_mm_per_s": 2.67, "Vzz_1e21_V_per_m2": 15.9, "asymmetry": 0.74, "Vzz_axis": "along c"}}}, "ground_state": {"method": "r²SCAN", "program": "dft", "energy_above_hull_meV_per_atom": 12, "magnetic_order": "none"}, "notes_on_the_results": {"notes": ["The parameters are for atoms at rest. Velocities are for the γ ray of 73 keV. The splitting has the sign of eQVzz, for the ground level's tabulated quadrupole moment Q of +751 mb (Stone, IAEA, INDC(NDS)-0833, 2021).", "By Löwdin's projections in the DFT code, Ir's d orbitals hold 8.15 electrons, and dxy + dx²−y² − (dxz + dyz)/2 − dz² is −0.02, with z along the axis of Vzz. These counts move charge from anions to cations, so they compare only between sites with like neighbours, and to about 0.03 electron. A positive imbalance makes Vzz more positive, but uneven p orbitals, which aren't counted, often outweigh it.", "The isomer shift is against Ir metal, from the density at the nucleus by a straight line that is fitted to the measured shifts of 7 sites. So few sites make the known error itself unsure, and five of them are complex ions, which we calculated in salts of our own choice."]}, "run_times": {"this_property": ["r²SCAN single point with electric field gradients (8 atoms, 2,112 k-points): 95 s on 16 vCPUs (Intel Xeon).", "r²SCAN single point with electric field gradients on a coarser k-mesh as a check (8 atoms, 1,008 k-points): 1.8 min on 4 vCPUs (Intel Xeon).", "r²SCAN single point (8 atoms, 490 k-points): 20 s on 16 vCPUs (AMD EPYC).", "Together these used 38 vCPU-minutes."]}}